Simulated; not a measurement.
{"fragment": "CHC(O)CHCO", "formula": "C4H2O2", "face": "Rh(100)", "about": "Part of a network of reactions for the thermal atomic layer deposition of Rh on itself. The slab was cut from the crystal at rev-vdW-DF2's lattice (a = 3.811 Å), and is 7.6 Å thick, with its lowest 60% of atoms held. In rev-vdW-DF2 its surface energy is 14% above that of the lowest face that was tried, (111). In rev-vdW-DF2's tests of this slab with Cl, CO and an adatom, a finer k-mesh than the energies' moved an energy of adsorption by up to 0.01 eV (0.6%), a wider cell (where the site was the same) by 0.007 eV (0.4%), and more held layers by 0.02 eV (1.1%), where the percentages are of those energies' mean size.", "method": "Plane-wave PAW DFT. rev-vdW-DF2 made the structures and vibrations, from starts that learned potentials proposed, and r²SCAN+rVV10, optB88-vdW and RPBE are single points on those structures. optB88-vdW is close kin to rev-vdW-DF2, so their agreement shows little, and RPBE has no dispersion, so it binds large fragments too weakly. A star marks what is adsorbed. Each fragment is alone in its cell on a clean face, where a film that grows is crowded and rough. Energies are electronic, with no zero-point energy unless they say so. The slab is Rh80, with its lowest 48 atoms held, in a cell of 1.16 nm² by 25 Å, with a dipole correction. Its k-mesh is 2×2 shifted for structures and 3×3 for energies, which are extrapolated from a Gaussian smearing of 0.2 eV. Each energy had a search for lower electronic states. rev-vdW-DF2's also tested for a magnet, and the other methods have spin only where it found one. Free molecules and solids were relaxed in rev-vdW-DF2 too, in cells and meshes of their own, and each method has one cutoff for them and the slab. Atoms count as bonded within 1.22 times the sum of their covalent radii plus 0.1 Å, and hollows of different stacking aren't told apart. Wavenumbers are with the slab held still, so by the reduced mass the stretch of a bond to one of its atoms is too low, by up to about half where that atom is much the lighter.", "search": "The learned potential PET-MAD relaxed 112 starts, which were made by docking it at random sites. It then tried 96 changes to the lowest. Another learned potential relaxed 144 more starts. DFT relaxed 2 of the proposed structures.", "known_errors": ["Against 9 binding energies of H, O and small molecules on Ru, Rh and Ir, derived from measurements, the mean absolute error was 0.33 eV (29% of the mean size) in rev-vdW-DF2, 0.49 (43%) in r²SCAN+rVV10, 0.33 (29%) in optB88-vdW and 0.29 (25%) in RPBE. In rev-vdW-DF2, all of them were too strong. RPBE's error is mostly that of NH₃ and two alkanes, which it binds too weakly or not at all. In rev-vdW-DF2, 7 differences between them of over 0.2 eV (0.61 on average) were 25% off, and 100% had the right sign. So rev-vdW-DF2 missed our pass mark (0.2 eV and 25%, with differences under 50% off and 85% right in sign). Trends between faces are barely tested. No measured case had a halogen, a precursor or a large ligand, or was on Mo or a compound.", "A random 75 early fragments were searched again, about three times as hard and from another seed. In rev-vdW-DF2 that found a state over 0.1 eV lower (3% of a mean formation energy) in 6 of them, by at most 0.8 eV. The larger ones among them had had about 50 to 65 starts on PET-MAD, where later ones have 112."], "first_starts_that_became_something_else_on_PET-MAD": {"CHC(O)CCO* + H*": 2, "cyclo[C(CH)CHC(O)O]*": 1, "CC(O)CHCO* + H*": 1, "cyclo[C(CHCO)CHO]*": 1, "others": 1}, "formation_energy_eV": {"reaction": "4 CH4(g) + 2 H2O(g) → CHC(O)CHCO* + 9 H2(g)", "rev-vdW-DF2": 4.38, "r²SCAN+rVV10": 4.71, "optB88-vdW": 4.37, "RPBE": 6.49, "range": "2.12 eV, 43% of their mean size (0.34 eV without RPBE)", "signs": "agree"}, "in_rev-vdW-DF2": {"bonded": "C to 2 Rh (×2); C to 1 Rh (×2); O to 1 Rh; O to 2 Rh", "bonds_to_the_slab_Å": {"C1–Rh(s)": [1.98, 2.07], "C3–Rh(s)": [2.47], "O4–Rh(s)": [2.12], "C5–Rh(s)": [2.15], "C7–Rh(s)": [2.03, 2.16], "O8–Rh(s)": [2.16, 2.18]}, "own_bonds_Å": {"C1–H2": 1.1, "C1–C3": 1.49, "C3–O4": 1.29, "C3–C5": 1.46, "C5–H6": 1.09, "C5–C7": 1.44, "C7–O8": 1.32}, "bader_charge_e": -0.98, "bader_charges_e": {"C1": -0.23, "H2": 0.07, "C3": 0.74, "O4": -1.04, "C5": -0.09, "H6": 0.09, "C7": 0.48, "O8": -1.0}, "work_function_eV": {"clean": 5.37, "with_it": 5.21}, "d_band_centre_of_the_bonded_atoms_when_clean_eV": -1.69, "largest_move_of_a_slab_atom_Å": 0.25, "wavenumbers_cm-1": "136 199 246 283 321 337 407 431 480 497 556 587 608 685 792 860 1036 1042 1135 1193 1312 1359 2939 3071", "poses_and_their_eV_above_it_on_the_structures_mesh": [["C to 2 Rh (×2); C to 1 Rh (×2); O to 1 Rh; O to 2 Rh", 0.0], ["C to 2 Rh (×2); C to 1 Rh; O to 2 Rh", 0.31]], "structure_Å": "C1 0.00 0.00 1.57; H2 0.71 -0.11 2.41; C3 -1.43 0.11 1.98; O4 -2.15 -0.94 2.22; C5 -1.87 1.48 2.16; H6 -2.67 1.78 2.85; C7 -0.98 2.39 1.47; O8 -0.98 3.70 1.62; Rh(s) 0.38 -1.17 0.02; Rh(s) 0.39 1.54 0.25; Rh(s) -2.38 -1.22 0.13; Rh(s) -2.41 1.54 0.08; Rh(s) -2.39 4.25 0.04; Rh(s) 0.42 4.24 0.06"}, "run_times": ["a search for a fragment's poses with the learned potential PET-MAD (88 atoms): 1,052 s on 16 vCPUs (Intel Xeon).", "relaxations with a learned potential, and not DFT (88 atoms): 26 s on one shared H100.", "rev-vdW-DF2 relaxation of a slab, 3 runs (80 to 88 atoms): 67 to 514 s each on 16 vCPUs (Intel Xeon).", "rev-vdW-DF2 single point on a slab, with a search for lower electronic states, 3 runs (80 to 88 atoms): 36 to 1,280 s each on 16 vCPUs (AMD EPYC, Intel Xeon).", "r²SCAN+rVV10 single point on a slab, with a search for lower electronic states, 2 runs (80 to 88 atoms): 157 to 240 s each on 16 vCPUs (AMD EPYC).", "optB88-vdW single point on a slab, with a search for lower electronic states, 2 runs (80 to 88 atoms): 98 to 129 s each on 16 vCPUs (AMD EPYC, Intel Xeon).", "RPBE single point on a slab, with a search for lower electronic states, 2 runs (80 to 88 atoms): 65 to 153 s each on 16 vCPUs (AMD EPYC, Intel Xeon).", "rev-vdW-DF2 force constants of an adsorbate by finite differences in the DFT code, 2 runs (88 atoms): 700 to 892 s each on 16 vCPUs (AMD EPYC, Intel Xeon)."]}